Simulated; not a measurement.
{"formula": "Pb2(CO3)Cl2", "space_group": "P4/mbm", "property": "dielectric response", "method": {"name": "r²SCAN perturbation theory, at 0 K", "program": "dft", "known_error": "In our tests of r²SCAN on salts of Pb or Bi, without spin–orbit coupling, no electronic permittivity under 10 was compared with a measurement."}, "notes": ["The indices and the reflectance, at normal incidence, hold well below the gap and above the vibrations, and the polarisability is by Clausius and Mossotti's relation. A single permittivity is a mean over directions, and the single index and the reflectance follow from the mean electronic permittivity. The principal indices are listed lowest first, and the birefringence is their spread.", "Tensors have x along a and y in the plane of a and b, and a Born tensor is that of the atom at its site's listed position, with a row for each direction of the field. An element's sites are numbered in the structure's order.", "The listed frequencies are harmonic, at Γ and transverse, with each degenerate set given once. Stability away from Γ wasn't calculated.", "The remaining notes are on the crystal's structure and ground state.", "The gap in r²SCAN is typically 20 to 30% too narrow, by our tests.", "With spin–orbit coupling a gap in r²SCAN is usually too narrow, so it needn't be nearer the real one than the gap without."], "caution": "Some of these results are doubtful; see the notes after them.", "structure": {"cell": {"a": 8.156, "c": 8.936}, "sites": [["Pb", "8k", 0.1656, 0.6656, 0.2587], ["C", "4g", 0.3222, 0.8222, 0], ["O", "4g", 0.2093, 0.7093, 0], ["O", "8k", 0.3725, 0.8725, 0.1276], ["Cl", "4e", 0, 0, 0.2412], ["Cl", "4h", 0.3516, 0.8516, 0.5]], "relaxed_in": "r²SCAN", "starting_structure": "a measured one from the Crystallography Open Database"}, "values": {"static_permittivity": null, "electronic_permittivity": 4.33, "ionic_permittivity": null, "refractive_index": 2.08, "principal_refractive_indices": [2.075, 2.075, 2.09], "birefringence": 0.015, "reflectance_below_the_gap": 0.123, "electronic_polarisability_Å3_per_formula_unit": 18.7, "static_permittivity_tensor": null, "electronic_permittivity_tensor": [[4.31, 0, 0], [0, 4.31, 0], [0, 0, 4.37]], "born_charges_e": [{"site": "Pb", "mean": 3.64, "tensor": [[3.53, -0.11, 0], [-0.11, 3.53, 0], [0.02, 0.02, 3.86]]}, {"site": "C", "mean": 2.27, "tensor": [[1.36, 1.39, 0], [1.39, 1.36, 0], [0, 0, 4.08]]}, {"site": "O1", "mean": -1.88, "tensor": [[-1.29, -0.94, 0], [-0.94, -1.29, 0], [0, 0, -3.05]]}, {"site": "O2", "mean": -2.04, "tensor": [[-1.6, -0.34, -0.52], [-0.34, -1.6, -0.52], [-0.59, -0.59, -2.92]]}, {"site": "Cl1", "mean": -1.77, "tensor": [[-2.37, 0.16, 0], [-0.16, -2.37, 0], [0, 0, -0.56]]}, {"site": "Cl2", "mean": -1.82, "tensor": [[-1.56, -0.35, 0], [-0.35, -1.56, 0], [0, 0, -2.34]]}], "infrared_active_frequencies_cm-1": [36, 60, 63, 79, 80, 101, 109, 112, 130, 142, 151, 214, 221, 303, 647, 762, 834, 1079, 1371, 1507], "permittivity_that_each_adds": null, "other_optical_frequencies_cm-1": [20, 28, 31, 33, 45, 48, 56, 63, 72, 74, 74, 76, 81, 82, 84, 101, 103, 108, 113, 115, 117, 127, 129, 137, 153, 158, 160, 171, 177, 179, 185, 236, 240, 244, 254, 285, 295, 651, 667, 760, 764, 832, 836, 1080, 1082, 1356, 1414, 1442, 1457], "highest_polar_longitudinal_frequency_cm-1": 1571}, "measured": ["The measured refractive index is 2.143, for visible light polarised along c (quoted by Fleischer et al., U.S. Geological Survey Bulletin 1627, 1984).", "The measured refractive index is 2.116, for visible light polarised in the basal plane (quoted by Fleischer et al., U.S. Geological Survey Bulletin 1627, 1984).", "An index that is measured with visible or near-infrared light lies above its long-wavelength limit, and the more so the nearer the light is to the gap.", "Measured: refractive index 2.11 (phosgenite, at 589 nm).", "Measured: refractive index 2.12 (phosgenite, at 589 nm, anisotropic crystal).", "Measured: refractive index 2.12 (phosgenite, at 589 nm, mean refractive index).", "Measured: size of the birefringence 0.028 (phosgenite, at 589 nm)."], "ground_state": {"method": "r²SCAN", "program": "dft", "energy_above_hull_meV_per_atom": 0, "magnetic_order": "none"}, "notes_on_the_results": {"notes": ["The static permittivity is too unsure to count as a result. It rests on a polar vibration so soft, at 36 cm⁻¹, that a small error in the forces would change it by more than a fifth. As calculated, the static permittivity would be 121 in the plane of a and b and 24.3 along c, with a mean of 88.8. The polar vibrations' mean frequency, weighted by what each adds and taken over inverse squares, is only roughly 38 cm⁻¹.", "The lowest optical vibration's kinetic energy is 99% Pb, and the highest one's 74% C and 26% O.", "The structure's symmetry forbids piezoelectricity."]}, "run_times": {"this_property": ["r²SCAN DFPT Γ-point phonons, permittivity and Born charges with their ground state (32 atoms, 3×3×3 k-mesh, further k-points of its own for the field's response): 1.9 min on 16 vCPUs (AMD EPYC)."]}}